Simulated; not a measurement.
{"formula": "YMgScSe4", "space_group": "Imma", "property": "effective masses", "method": {"name": "r²SCAN+rVV10 without spin–orbit coupling or phonons, as the bare bands' conductivity masses, averaged over each edge's carriers at 300 K", "program": "The DFT code and BoltzTraP2 26.3.1", "known_error": "In our tests against HSE06 with spin–orbit coupling, r²SCAN's mean masses were 8% off for the electrons of 12 semiconductors and 13% off for the holes of nine, which were mostly too light."}, "notes": ["A carrier's mass is the harmonic mean over directions.", "The distance to the next band is the least at one k-point, among the states within 0.1 eV of the edge.", "The remaining notes are on the crystal's structure and ground state.", "The gap in r²SCAN+rVV10 is typically 20 to 30% too narrow, by our tests."], "structure": {"cell": {"a": 7.972, "b": 8.092, "c": 11.37}, "sites": [["Y", "4a", 0, 0, 0], ["Mg", "4e", 0, 0.25, 0.6267], ["Sc", "4c", 0.25, 0.25, 0.25], ["Se", "8h", 0, 0.0191, 0.2497], ["Se", "8i", 0.2468, 0.25, 0.0117]], "relaxed_in": "r²SCAN+rVV10", "starting_structure": "a calculated one from the Alexandria database"}, "values": {"electron_mass_mₑ": 0.51, "electron_masses_by_direction_mₑ": {"along b": 0.5, "along a": 0.52, "along c": 0.53}, "electron_density_of_states_mass_mₑ": 0.48, "effective_density_of_conduction_states_at_300_K_per_cm3": 8.5e+18, "conduction_bottom_at": "Γ", "distance_to_the_next_conduction_band_eV": 0.28, "hole_mass_mₑ": 0.91, "hole_masses_by_direction_mₑ": {"along a": 0.73, "along c": 0.93, "along b": 1.2}, "hole_density_of_states_mass_mₑ": 1.4, "effective_density_of_valence_states_at_300_K_per_cm3": 4e+19, "valence_top_at": "Γ", "distance_to_the_next_valence_band_eV": 0.0}, "ground_state": {"method": "r²SCAN+rVV10", "program": "dft", "energy_above_hull_meV_per_atom": 13, "magnetic_order": "none"}, "run_times": {"this_property": ["r²SCAN+rVV10 single point with band energies, 6 runs (14 atoms, 3×3×3 k-mesh): from 7 s (bands at 30 k-points) to 30 s (bands at 320 k-points) on 16 vCPUs (AMD EPYC), summing to 1.9 min.", "BoltzTraP2, band interpolation and Boltzmann transport (14 atoms, 6 bands, 595 irreducible k-points): 11 s on 4 vCPUs (Intel Xeon).", "Together these used 31 vCPU-minutes."]}}